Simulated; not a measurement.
{"formula": "PbCuAsS3", "space_group": "Pmn2_1", "property": "the band gap in LAK, TASK, mTASK or HLE17, semilocal stand-ins for a hybrid", "method": {"name": "a meta-GGA made for gaps, starting from the crystal as relaxed in r²SCAN", "program": "VASP 6.6.1", "settings": {"functional": "LAK"}, "run_in": "LAK", "in_general": "Each meta-GGA is self-consistent on the ground state's structure and magnetic order, without spin–orbit coupling. In our tests against measured gaps, mean errors for s–p semiconductors and wide-gap insulators were: TASK +0.1 and −0.5 eV, mTASK +0.4 and +0.5, LAK −0.2 and −2.4, HLE17 −0.3 and −1.7, and r²SCAN −0.6 and −2.5. All were low for oxides with empty d shells, and TASK averaged −0.7 in oxides and fluorides. VASP gives the levels, and our own scripts find the band edges. Any check in GPAW calls Libxc through a wrapper of our own for LAK and HLE17, and makes some of its PAW files afresh."}, "values": {"band_gap_in_LAK_in_eV": 1.19, "excess_of_the_least_direct_gap_over_the_band_gap_in_LAK_in_eV": 0.01}, "structure": {"cell": {"a": 7.615, "b": 8.148, "c": 8.954}, "sites": [["Pb", "2a", 0, 0.0485, 0], ["Pb", "2a", 0, 0.419, 0.308], ["Cu", "4b", 0.239, 0.226, 0.7304], ["As", "2a", 0, -0.0002, 0.4667], ["As", "2a", 0, 0.5671, 0.8814], ["S", "2a", 0, 0.2472, 0.5828], ["S", "2a", 0, 0.7177, 0.1], ["S", "4b", 0.2249, 0.0467, 0.3039], ["S", "4b", 0.2279, 0.3953, 0.9373]], "relaxed_in": "r²SCAN", "starting_structure": "a measured one from the Crystallography Open Database"}, "notes_on_the_results": {"notes": ["Band gap in LAK, by VASP, on the structure that r²SCAN gave: 1.19 eV, indirect, from Γ to a point near k = (0, 0.18, 0). At their nearest, the two edges' k-points lie 0.14 Å⁻¹ apart. The least direct gap is 1.20 eV, at a point near k = (0, 0.1, 0). Here k is in the reciprocal axes of the conventional cell.", "Band gap in r²SCAN itself, by our DFT code in the ground state: 1.05 eV, indirect, from Γ to a point near k = (0, 0.18, 0)."]}, "run_times": {"this_calculation": ["VASP, LAK ground state and band-edge search (24 atoms, 3×3×3 k-mesh): 31 min on 16 vCPUs (AMD EPYC)."]}}